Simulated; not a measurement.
{"formula": "Sr2VO4", "space_group": "Pna2_1", "property": "surface energy and band edges", "of": {"face": "(0 0 1)", "terminations": ["half a plane of SrO, with O at 0.71 Å beneath it as cut", "half a plane of SrO, with Sr at 0.78 Å beneath it as cut"]}, "method": {"name": "r²SCAN+U (U = 1 eV on V) on a slab", "program": "dft"}, "notes": ["The cut leaves half of one plane on each side, and a face that ends in a whole plane can have very different values.", "The cut breaks 18.4 Sr–O (2.46 to 2.85 Å) and 1.2 V–O (1.78 Å) bonds per nm², for the two new faces together.", "The slab's two sides differ, so its energy and stress are their means, and any pair of numbers is in the order of the terminations.", "In the slab's middle, the orbitals that have a U started from the crystal's own filling. Near its faces they went on from a thinner slab's, which had started from that too. The free atoms were slightly shaken. The outer ions' other fillings weren't searched, and one may lie lower.", "The slab is bare and stoichiometric. A learned potential (PET-OMat) chose its cut and starting positions, from which r²SCAN+U relaxed it, with its middle held.", "The remaining notes are on the crystal's structure and ground state.", "A crystal with this formula and space group has been made, but this one began from another, predicted structure, and needn't have the same arrangement of atoms.", "r²SCAN+U can choose the wrong magnetic order, or give one to a crystal that really has none.", "A U can give moments to a compound with one d electron that really has none, as it does the metal SrVO₃, and VO₂, whose ions really pair."], "caution": "Some of these results are doubtful; see the notes after them.", "structure": {"cell": {"a": 14.03, "b": 5.805, "c": 10.136}, "sites": [["Sr", "4a", 0.0494, 0.2311, 0], ["Sr", "4a", 0.1205, 0.1903, 0.357], ["Sr", "4a", 0.1302, 0.7291, 0.778], ["Sr", "4a", 0.205, 0.6918, 0.1333], ["V", "4a", 0.0283, 0.2755, 0.6471], ["V", "4a", 0.2227, 0.6973, 0.4886], ["O", "4a", 0.012, 0.0647, 0.7693], ["O", "4a", 0.0274, 0.4694, 0.2173], ["O", "4a", 0.046, 0.7836, 0.0046], ["O", "4a", 0.1222, 0.8639, 0.5362], ["O", "4a", 0.1385, 0.3852, 0.5846], ["O", "4a", 0.1992, 0.1398, 0.1315], ["O", "4a", 0.209, 0.4501, 0.9251], ["O", "4a", 0.2426, 0.5073, 0.3536]], "relaxed_in": "r²SCAN+U (U = 1 eV on V)", "starting_structure": "a calculated one from the Open Quantum Materials Database", "slab": {"atoms": 168, "thickness_A": 30.4, "surface_cell": {"a": 5.81, "b": 14.03, "gamma": 90.0}}}, "values": {"mean_surface_energy_J_per_m2": null, "ionisation_energy_eV": null, "electron_affinity_eV": null}, "ground_state": {"method": "r²SCAN+U", "program": "dft", "energy_above_hull_meV_per_atom": 8, "magnetic_order": "antiferromagnetic"}, "notes_on_the_results": {"notes": ["Those differ slightly, which adds to the error of any difference between the runs, and can by itself fail a check.", "The slab, or the cell that it's set against, may not have kept the crystal's state of spins and orbitals, since the slab has under a quarter of that cell's gap. More than 3.5 Å below the face, neighbouring atoms move 0.5 Å against each other as the slab relaxes, so it may no longer be a piece of this crystal. So its figures are unreliable, and none is given as a value.", "The remaining notes are on the crystal's structure and ground state.", "Another structure of this formula, a measured one (COD 1008477) in space group I4/mmm, lies 8 meV per atom below the crystal."], "on_the_method": {"known_error": "None applies, since it gives no value."}}, "run_times": {"this_property": ["The learned potential PET-OMat, first guess at the structure, which DFT may not use (56 atoms): 17 s on 4 vCPUs (AMD EPYC).", "The learned potential PET-OMat, screening and relaxations of candidate slabs, 7 runs: from 9 s (at most 96 atoms) to 15 min (at most 200 atoms, 11 faces) on 16 vCPUs (AMD EPYC), summing to 26 min.", "r²SCAN+U single point, 3 runs (168 atoms, spin-polarised, cell with vacuum): from 42 min to 72 min (both of those: 8 k-points) on 32 vCPUs, summing to 3.0 h.", "r²SCAN+U single point, 21 runs (spin-polarised): from 52 s (56 atoms, 24 k-points) to 18 min (112 atoms, 8 k-points, cell with vacuum) on 16 vCPUs (Intel Xeon), summing to 2.4 h.", "r²SCAN+U single point, 10 runs (spin-polarised, cell with vacuum): from 7.9 min (112 atoms, 40 k-points) to 69 min (168 atoms, 40 k-points) on 32 vCPUs, summing to 6.2 h.", "r²SCAN+U relaxation in a fixed cell, 12 runs (spin-polarised): from 1.8 min (56 atoms, 16 k-points, 6 steps) to 95 min (168 atoms, 8 k-points, cell with vacuum, 21 steps) on 16 vCPUs, summing to 4.6 h.", "r²SCAN+U relaxation in a fixed cell, 4 runs (spin-polarised): from 8.9 min (56 atoms, 320 k-points, 7 steps) to 65 min (168 atoms, 21 k-points, cell with vacuum, 9 steps) on 32 vCPUs, summing to 2.4 h.", "r²SCAN+U single point with band energies, 3 runs (spin-polarised): from 28 s (56 atoms, 8 k-points, bands at 1 k-point) to 31 min (168 atoms, 10 k-points, bands at 22 k-points, cell with vacuum) on 16 vCPUs (Intel Xeon), summing to 46 min.", "r²SCAN+U single point with band energies (168 atoms, 40 k-points, bands at 22 k-points, spin-polarised, cell with vacuum): 43 min on 32 vCPUs (Intel Xeon).", "HSE06 single point with band energies (56 atoms, 8 k-points, bands at 2 k-points, spin-polarised): 3.5 min on 32 vCPUs (Intel Xeon).", "HSE06 single point (56 atoms, 6 k-points, spin-polarised, cell with vacuum): 77 min on 16 vCPUs (Intel Xeon).", "HSE06 single point, 2 runs (112 atoms, spin-polarised, cell with vacuum): 4.3 h (6 k-points) and 7.8 h (8 k-points) on 32 vCPUs.", "HSE06 single point, with its SCF unconverged (112 atoms, 8 k-points, spin-polarised, cell with vacuum): 33 min on 32 vCPUs (AMD EPYC).", "r²SCAN+U single point, with its SCF unconverged (168 atoms, 8 k-points, spin-polarised, cell with vacuum): 93 min on 32 vCPUs (Intel Xeon).", "r²SCAN+U single point, out of memory, 2 runs (168 atoms, spin-polarised, cell with vacuum): 10 s (8 k-points) and 72 s (40 k-points) on 32 vCPUs.", "Together these used 1005 vCPU-hours.", "These runs were for 7 cuts of its faces together."]}}